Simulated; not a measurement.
{"material": "amorphous AlN", "defect": "As in place of Al", "method": "These results are calculated by density functional theory, in the hybrid HSE06 unless a key names another functional. The film is modelled by 6 periodic cells, with no surface, which were chosen from 12 for a low energy and a wide gap. First the learned potential PET-MAD-S 1.6 quenched them from the melt at about 100 K/ps, with springs to keep hot anions from pairing. r²SCAN then aged each by keeping whichever of over 100 local disturbances lowered it, and r²SCAN+rVV10 relaxed it to zero stress. Plain r²SCAN then relaxed its atoms once more. Each site is a random Al atom of a cell. The film only relaxes about the defect, and isn't melted or annealed with it, so an impurity that was there during growth may be bonded otherwise. Our plane-wave PAW DFT code relaxed each charge at fixed volume and spin, first in r²SCAN (500 eV) from distorted starts and from the neighbouring charges' structures, and then in HSE06 (450 eV) from the best of those, at the k-point (¼, ¼, ¼), with Γ too for the band edges. Spin–orbit coupling and zero-point motion are left out. Charged cells have Kumagai and Oba's correction, and vertical levels that of Gake et al., both in our own code, with the film's dielectric constants from perturbation theory in r²SCAN, at Γ in one to three of its cells.", "known_error": "In our tests, mostly on vacancies, H and main-group guests in oxides and nitrides, a site's thermodynamic level in HSE06 moved by 0.05 eV in VASP at the same structures (root mean square), by 0.2 in a cell four times as large, and by 0.2 with 60% more starts, which moved a mean of six sites by 0.1. Most hardly moved, and a few by 1 eV or more. Those starts moved HSE06's vertical levels by 0.4 eV, and formation energies in both HSE06 and r²SCAN by 0.2, apart from two sites in Si₃N₄. Where we compared them, HSE06's gaps of such cells lay from about 1.5 eV under measured ones (SiO₂ and AlN) to about 1 over (Nb₂O₅), so whether a level near an edge is in a real film's gap isn't settled.", "check_against_measurements": "We found no measured level of an identified defect in an amorphous nitride. In HSE06, eleven vertical levels in amorphous oxides were 0.9 eV from measured absorption, photoemission and detrapping energies (root mean square), which misses our bar of 0.6, though an absorption also has the attraction that these leave out. The error in a change was 1.2 eV, against 2.1 for predicting none. HSE06's thermodynamic levels in two silicate glasses failed against redox potentials in melts: under 80% of pairs were in order, and changes were worse than predicting none. A melt compensates each charge and these cells don't, and the errors follow the defect's charge, by about 1 eV for each unit.", "definitions": "A level is the Fermi level at which two relaxed charges are equal in energy, whatever barrier lies between them. A vertical level keeps the atoms of its first charge, and has no attraction between electron and hole. Each method's edges are its own highest filled and lowest empty levels of the same cell with nothing added. They can be tail states, and they and the film's own traps can lie on the miscoordinated atoms that a fast quench leaves. U is the level at which a charge gains an electron less that at which it loses one. It is given only at sites where every carrier is on or beside the defect, and the spin on the As changes in both steps with no bond between anions made or broken, so its mean needn't be the difference of the mean levels. A carrier counts as spread if under about half of it lies in a sphere of 15 atoms' volume. So small a cell can't hold a shallow, hydrogen-like state. A state with no unpaired electron is spin-restricted. Each method has its own state of each charge, which is the lowest that it found, except that one with a spread carrier has to be 0.7 eV lower to count, and one with a carrier trapped elsewhere 0.5 eV. Charges that weren't tried can be lower, as the film itself can trap further carriers. A bond is any contact within 0.45 Å of the covalent radii's sum that no third atom bridges at over 80°. Formation energies have the Fermi level at the method's own valence edge, and exchange atoms with black As and fcc Al. They leave out what the glass itself gained, where undoing the defect shows a gain. If the As held all the change, its formal valence would be the charge plus 3. An atom's spin or share is that in its Voronoi cell.", "charges_tried": ["+2", "+1", "0", "−1"], "site": "1 of 6", "place_angstrom": [8.82, 9.22, 3.79], "bonds_of_the_Al_that_was_there_in_r2scan": "N at 1.88, N at 1.89, N at 1.91, N at 2.00 Å", "the_host_cells_atoms_by_number_of_bonds_in_r2scan": {"Al": {"3": 3, "4": 49, "5": 2}, "N": {"3": 2, "4": 51, "5": 1}}, "structure_before_relaxing_made_from_the_r2scan_host": {"lattice_angstrom": [[10.972, -0.127, -0.09], [-0.129, 10.337, -0.141], [-0.092, -0.14, 10.443]], "positions_angstrom": {"Al1": [5.47, 5.63, 4.34], "Al2": [7.01, 1.34, 4.86], "Al3": [6.74, 2.03, 1.72], "Al4": [10.19, 6.32, 4.29], "Al5": [3.84, 8.6, 9.27], "Al6": [10.75, 4.83, 9.37], "Al7": [0.8, 8.57, 9.4], "Al8": [9.38, 4.44, 1.67], "Al9": [1.65, 6.93, 5.14], "Al10": [2.84, 5.23, 2.66], "Al11": [7.05, 6.81, 0.55], "Al12": [7.99, 4.62, 7.83], "Al13": [0.64, 9.15, 3.95], "Al14": [5.4, 4.92, 1.94], "Al15": [9.89, 7.21, 7.39], "Al16": [7.62, 1.52, 7.86], "Al17": [5.3, 0.27, 7.46], "Al18": [3.38, 9.88, 4.87], "Al19": [5.1, 5.78, 8.97], "Al20": [0.51, 3.76, 3.93], "Al21": [2.85, 6.71, 0.05], "Al22": [0.71, 2.56, 0.64], "Al23": [5.67, 0.58, 10.02], "Al24": [2.01, 1.23, 3.03], "Al25": [10.78, 9.93, 0.9], "Al26": [3.81, 2.55, 0.87], "Al27": [4.61, 7.52, 6.63], "Al28": [10.83, 4.55, 6.49], "Al29": [7.0, 8.49, 8.48], "Al30": [8.34, 4.03, 4.35], "Al31": [1.98, 2.13, 6.27], "Al32": [9.34, 7.15, -0.18], "Al33": [4.79, 7.89, 2.25], "Al34": [5.08, 0.34, 2.57], "Al35": [6.36, 3.67, 9.68], "Al36": [7.57, 9.3, 1.2], "Al37": [2.52, 3.76, 8.76], "Al38": [2.58, 9.75, 1.14], "Al39": [0.64, 7.19, 1.79], "Al40": [4.37, 2.76, 3.86], "Al41": [7.81, 6.54, 2.83], "Al42": [3.14, 4.66, 5.68], "Al43": [10.6, 0.41, 8.47], "Al44": [9.1, 2.41, 10.29], "Al45": [0.74, 9.64, 6.51], "Al46": [8.67, 9.6, 6.28], "Al47": [2.26, 6.15, 7.94], "Al48": [7.73, 6.75, 5.73], "Al49": [2.4, 0.83, 9.16], "Al50": [5.85, 8.85, 4.79], "Al51": [9.99, 1.54, 5.62], "Al52": [9.47, 1.6, 2.7], "Al53": [5.18, 3.38, 6.76], "N54": [8.71, 6.1, 1.23], "N55": [3.77, 8.3, 0.71], "N56": [3.51, 0.99, 1.84], "N57": [4.13, 0.13, 9.01], "N58": [1.88, 8.89, 5.3], "N59": [8.19, 7.98, 7.05], "N60": [5.94, 7.04, 5.39], "N61": [6.19, 1.79, 6.59], "N62": [10.28, 0.98, 10.23], "N63": [6.8, 0.02, 8.61], "N64": [6.06, 4.54, 7.99], "N65": [1.33, 0.89, 7.56], "N66": [0.32, 3.02, 5.7], "N67": [9.24, 0.91, 7.22], "N68": [8.5, 4.9, 6.07], "N69": [7.76, 8.08, 10.09], "N70": [6.0, 5.39, 0.2], "N71": [1.4, 10.07, 10.19], "N72": [8.68, 7.36, 4.2], "N73": [1.93, 4.93, 4.28], "N74": [0.96, 4.72, 8.14], "N75": [0.52, 7.38, 3.55], "N76": [1.17, 9.91, 2.4], "N77": [2.24, 7.64, 8.94], "N78": [10.5, 3.85, 0.26], "N79": [7.4, 9.87, 4.85], "N80": [2.93, 1.44, 4.68], "N81": [0.0, 6.48, 6.11], "N82": [4.41, 6.22, 2.89], "N83": [2.27, 2.5, 10.09], "N84": [6.92, 4.95, 3.31], "N85": [10.84, 8.04, 0.34], "N86": [8.68, 2.14, 4.41], "N87": [3.38, 5.31, 9.24], "N88": [8.44, 2.71, 1.56], "N89": [4.63, 9.35, 6.15], "N90": [3.94, 3.73, 2.26], "N91": [9.92, 4.64, 3.47], "N92": [5.26, 7.59, 8.43], "N93": [9.4, 5.9, 8.72], "N94": [4.79, 4.11, 5.09], "N95": [5.9, 1.79, 3.42], "N96": [3.23, 3.27, 7.09], "N97": [8.01, 3.02, 8.94], "N98": [3.1, 6.41, 6.32], "N99": [10.26, 9.9, 5.0], "N100": [9.12, 10.03, 2.12], "N101": [0.51, 2.34, 2.6], "N102": [4.54, 9.26, 3.49], "N103": [6.39, 0.22, 1.23], "N104": [1.79, 5.93, 1.28], "N105": [6.67, 7.82, 2.07], "N106": [5.6, 2.51, 0.18], "N107": [10.71, 8.84, 7.85], "As108": [8.82, 9.22, 3.79]}}, "gap_in_hse06_ev": 3.72, "gap_in_r2scan_ev": 2.96, "levels": [{"charges": "+2/+1", "above_valence_edge_in_hse06_ev": 2.21, "below_conduction_edge_in_hse06_ev": 1.51, "above_valence_edge_in_r2scan_ev": 1.46}, {"charges": "+1/0", "above_valence_edge_in_hse06_ev": 1.85, "below_conduction_edge_in_hse06_ev": 1.87, "above_valence_edge_in_r2scan_ev": 1.3}, {"charges": "0/−1", "above_valence_edge_in_hse06_ev": 3.82, "below_conduction_edge_in_hse06_ev": -0.09, "above_valence_edge_in_r2scan_ev": 3.08, "notes_on_hse06": ["Here it lies above the conduction edge, so charge −1 is at best metastable."]}, {"charges": "+2/0", "above_valence_edge_in_hse06_ev": 2.03, "below_conduction_edge_in_hse06_ev": 1.69, "above_valence_edge_in_r2scan_ev": 1.38}], "vertical_levels": [{"from_charge": "+1", "to_charge": "+2", "above_valence_edge_in_hse06_ev": 0.36, "below_conduction_edge_in_hse06_ev": 3.37}, {"from_charge": "+1", "to_charge": "0", "above_valence_edge_in_hse06_ev": 2.89, "below_conduction_edge_in_hse06_ev": 0.84}, {"from_charge": "0", "to_charge": "+1", "above_valence_edge_in_hse06_ev": 1.05, "below_conduction_edge_in_hse06_ev": 2.68}, {"from_charge": "−1", "to_charge": "0", "above_valence_edge_in_hse06_ev": 1.74, "below_conduction_edge_in_hse06_ev": 1.99}], "u_by_charge_in_hse06_ev": {"+1": -0.36, "0": 1.97}, "states_in_hse06": [{"charge": "+2", "unpaired_electrons": 0, "lowest_of_the_charges_tried_at_fermi_levels": "below 2.03 eV", "formation_energy_in_r2scan_ev": 2.06, "correction_included_in_hse06_ev": 0.82, "bonds_of_the_added_As": "N at 1.75, N at 1.81, N at 1.84, N at 1.86 Å", "unpaired_electrons_tried_in_either_method": [0], "starts": {"HSE06": 1, "r²SCAN": 8}, "largest_force_ev_per_angstrom": 0.046, "relaxed_positions_of_atoms_that_moved_over_0.15_angstrom": {"Al21": [3.07, 6.5, 0.38], "Al28": [11.15, 4.52, 6.45], "Al43": [10.78, 0.47, 8.51], "Al45": [1.45, 9.28, 7.07], "Al46": [9.28, 9.47, 6.61], "Al47": [2.29, 6.31, 7.94], "N65": [1.5, 0.81, 7.65], "N67": [9.38, 0.91, 7.27], "N68": [8.31, 5.03, 6.0], "N77": [2.23, 8.08, 8.38], "N79": [7.28, 9.87, 4.62], "N87": [3.35, 5.5, 9.26], "N99": [10.09, 9.88, 4.86]}}, {"charge": "+1", "unpaired_electrons": 1, "carriers": "on or beside the defect", "formation_energy_in_r2scan_ev": 3.52, "correction_included_in_hse06_ev": 0.27, "bonds_of_the_added_As": "N at 1.80, N at 1.85, N at 1.91 Å", "atoms_with_most_spin": [{"atom": "N100", "spin": 0.47, "from_the_added_atom_angstrom": 2.4, "bonds": "Al at 1.91, Al at 1.93, Al at 1.93 Å"}, {"atom": "As108", "spin": 0.21}, {"atom": "N72", "spin": 0.1, "from_the_added_atom_angstrom": 1.9, "bonds": "Al at 1.84, Al at 1.86, Al at 1.90, As at 1.91 Å"}], "other_minima": [{"uncorrected_energy_over_this_in_hse06_ev": 0.33, "unpaired_electrons": 1}], "unpaired_electrons_tried_in_either_method": [1], "starts": {"HSE06": 2, "r²SCAN": 14}, "largest_force_ev_per_angstrom": 0.022, "relaxed_positions_of_atoms_that_moved_over_0.15_angstrom": {"Al6": [10.84, 5.19, 9.48], "Al10": [2.92, 5.09, 2.83], "Al21": [3.06, 6.44, 0.42], "Al22": [0.79, 2.91, 0.65], "Al25": [10.92, 10.45, 0.92], "Al28": [11.05, 4.51, 6.55], "Al39": [0.63, 6.8, 1.78], "Al43": [10.75, 0.52, 8.43], "Al44": [9.18, 2.58, 10.22], "Al45": [1.41, 9.27, 7.03], "Al46": [9.17, 9.47, 6.53], "Al47": [2.28, 6.33, 7.94], "Al49": [2.43, 0.85, 9.31], "Al52": [9.46, 1.75, 2.65], "N55": [3.64, 8.21, 0.67], "N62": [10.48, 1.27, 10.13], "N65": [1.5, 0.8, 7.64], "N68": [8.29, 4.95, 6.01], "N71": [1.29, 9.96, 10.25], "N74": [1.02, 4.86, 8.21], "N77": [2.23, 8.12, 8.33], "N78": [10.49, 4.09, 0.28], "N85": [11.14, 7.15, -0.07], "N87": [3.34, 5.53, 9.26], "N93": [9.27, 5.82, 8.65], "N99": [10.06, 9.85, 4.82], "N100": [9.19, 10.33, 1.73], "N104": [1.89, 5.59, 1.44], "As108": [8.65, 9.19, 3.81]}}, {"charge": "0", "unpaired_electrons": 0, "carriers": "on or beside the defect", "lowest_of_the_charges_tried_at_fermi_levels": "above 2.03 eV", "formation_energy_in_r2scan_ev": 4.82, "bonds_of_the_added_As": "N at 1.89, N at 1.89, N at 1.94, Al at 2.70 Å", "unpaired_electrons_tried_in_either_method": [0, 2], "starts": {"HSE06": 1, "r²SCAN": 34}, "largest_force_ev_per_angstrom": 0.032, "relaxed_positions_of_atoms_that_moved_over_0.15_angstrom": {"Al6": [10.84, 5.2, 9.46], "Al10": [2.92, 5.08, 2.82], "Al21": [3.04, 6.45, 0.4], "Al22": [0.81, 2.94, 0.6], "Al25": [10.93, 10.5, 0.84], "Al36": [7.72, 9.4, 1.17], "Al39": [0.62, 6.78, 1.77], "Al43": [10.71, 0.47, 8.33], "Al44": [9.22, 2.58, 10.2], "Al45": [1.39, 9.26, 7.03], "Al47": [2.26, 6.33, 7.92], "Al52": [9.48, 1.69, 2.57], "N55": [3.64, 8.21, 0.68], "N62": [10.57, 1.34, 9.99], "N65": [1.5, 0.78, 7.6], "N68": [8.33, 4.9, 6.02], "N74": [1.01, 4.86, 8.18], "N77": [2.26, 8.12, 8.33], "N78": [10.5, 4.11, 0.26], "N79": [7.31, 9.84, 4.98], "N85": [11.16, 7.14, -0.07], "N87": [3.34, 5.53, 9.25], "N88": [8.45, 2.83, 1.46], "N93": [9.28, 5.85, 8.62], "N99": [9.99, 9.84, 4.75], "N100": [9.27, 10.4, 1.56], "N104": [1.9, 5.59, 1.44], "As108": [8.55, 9.16, 3.73]}}, {"charge": "−1", "unpaired_electrons": 1, "carriers": "on or beside the defect", "formation_energy_in_r2scan_ev": 7.89, "correction_included_in_hse06_ev": 0.06, "bonds_of_the_added_As": "N at 1.97, N at 2.01, N at 2.27, Al at 2.69 Å", "atoms_with_most_spin": [{"atom": "As108", "spin": 0.47}, {"atom": "N99", "spin": 0.11, "from_the_added_atom_angstrom": 2.6, "bonds": "Al at 1.91, Al at 1.92, Al at 1.93, Al at 1.97 Å"}, {"atom": "N105", "spin": 0.1, "from_the_added_atom_angstrom": 2.9, "bonds": "Al at 1.84, Al at 1.86, Al at 1.89, Al at 1.99 Å"}], "other_minima": [{"uncorrected_energy_over_this_in_hse06_ev": 0.11, "unpaired_electrons": 1}], "unpaired_electrons_tried_in_either_method": [1], "starts": {"HSE06": 2, "r²SCAN": 29}, "largest_force_ev_per_angstrom": 0.024, "relaxed_positions_of_atoms_that_moved_over_0.15_angstrom": {"Al46": [8.81, 9.58, 6.1], "N68": [8.58, 4.78, 6.16], "N72": [8.59, 7.06, 4.32], "N79": [7.52, 9.81, 4.65], "N99": [10.48, 10.09, 5.17], "N100": [9.08, 10.36, 1.84], "As108": [8.87, 9.09, 3.34]}}]}